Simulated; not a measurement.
{"material": "amorphous SiO₂", "defect": "Sc in place of Si", "method": "These results are calculated by density functional theory, in the hybrid HSE06 unless a key names another functional. The film is modelled by 6 periodic cells, with no surface, which were chosen from 12 for a low energy, a wide gap and few dangling bonds. First the learned potential PET-MAD-S 1.6 quenched them from the melt at about 80 K/ps, with springs to keep hot anions from pairing. r²SCAN then aged each by keeping whichever of over 100 local disturbances lowered it, and r²SCAN+rVV10 relaxed it to zero stress. Plain r²SCAN then relaxed its atoms once more. Each site is a random Si atom of a cell. The film only relaxes about the defect, and isn't melted or annealed with it, so an impurity that was there during growth may be bonded otherwise. Our plane-wave PAW DFT code relaxed each charge at fixed volume and spin, first in r²SCAN (500 eV) from distorted starts and from the neighbouring charges' structures, and then in HSE06 (450 eV) from the best of those, at the k-point (¼, ¼, ¼), with Γ too for the band edges. Spin–orbit coupling and zero-point motion are left out. Charged cells have Kumagai and Oba's correction, and vertical levels that of Gake et al., both in our own code, with the film's dielectric constants from perturbation theory in r²SCAN, at Γ in one to three of its cells.", "known_error": "In our tests, mostly on vacancies, H and main-group guests in oxides and nitrides, a site's thermodynamic level in HSE06 moved by 0.05 eV in VASP at the same structures (root mean square), by 0.2 in a cell four times as large, and by 0.2 with 60% more starts, which moved a mean of six sites by 0.1. Most hardly moved, and a few by 1 eV or more. Those starts moved HSE06's vertical levels by 0.4 eV, and formation energies in both HSE06 and r²SCAN by 0.2, apart from two sites in Si₃N₄. Where we compared them, HSE06's gaps of such cells lay from about 1.5 eV under measured ones (SiO₂ and AlN) to about 1 over (Nb₂O₅), so whether a level near an edge is in a real film's gap isn't settled.", "check_against_measurements": "In HSE06, eleven vertical levels in amorphous oxides were 0.9 eV from measured absorption, photoemission and detrapping energies (root mean square), which misses our bar of 0.6, though an absorption also has the attraction that these leave out. The error in a change was 1.2 eV, against 2.1 for predicting none. HSE06's thermodynamic levels in two silicate glasses failed against redox potentials in melts: under 80% of pairs were in order, and changes were worse than predicting none. A melt compensates each charge and these cells don't, and the errors follow the defect's charge, by about 1 eV for each unit.", "warnings": ["Some of these results are doubtful; see the notes after them."], "definitions": "A level is the Fermi level at which two relaxed charges are equal in energy, whatever barrier lies between them. A vertical level keeps the atoms of its first charge, and has no attraction between electron and hole. Each method's edges are its own highest filled and lowest empty levels of the same cell with nothing added. They can be tail states, and they and the film's own traps can lie on the miscoordinated atoms that a fast quench leaves. U is the level at which a charge gains an electron less that at which it loses one. It is given only at sites where every carrier is on or beside the defect, and the spin on the Sc changes in both steps with no bond between anions made or broken, so its mean needn't be the difference of the mean levels. A carrier counts as spread if under about half of it lies in a sphere of 15 atoms' volume. So small a cell can't hold a shallow, hydrogen-like state. A state with no unpaired electron is spin-restricted. Each method has its own state of each charge, which is the lowest that it found, except that one with a spread carrier has to be 0.7 eV lower to count, and one with a carrier trapped elsewhere 0.5 eV. Charges that weren't tried can be lower, as the film itself can trap further carriers. A bond is any contact within 0.45 Å of the covalent radii's sum that no third atom bridges at over 80°. Formation energies have the Fermi level at the method's own valence edge, and exchange atoms with hcp Sc and Si. They leave out what the glass itself gained, where undoing the defect shows a gain. If the Sc held all the change, its formal valence would be the charge plus 4. An atom's spin or share is that in its Voronoi cell.", "charges_tried": ["0", "−1"], "site": "4 of 6", "place_angstrom": [6.12, 0.23, 0.39], "bonds_of_the_Si_that_was_there_in_r2scan": "O at 1.60, O at 1.61, O at 1.61, O at 1.63 Å", "the_host_cells_atoms_by_number_of_bonds_in_r2scan": {"O": {"2": 72}, "Si": {"4": 36}}, "structure_before_relaxing_made_from_the_r2scan_host": {"lattice_angstrom": [[11.41, 0.223, 0.147], [0.223, 12.046, -0.093], [0.147, -0.094, 12.041]], "positions_angstrom": {"O1": [6.45, 6.72, 9.76], "O2": [2.23, 5.91, 9.3], "O3": [4.02, 2.93, 5.45], "O4": [10.4, 8.56, 7.47], "O5": [5.74, 7.65, 3.22], "O6": [7.11, 5.96, 4.76], "O7": [0.32, 7.21, 5.34], "O8": [8.82, 6.35, 10.98], "O9": [1.37, 2.46, 5.57], "O10": [2.19, 7.84, 0.59], "O11": [10.82, 7.59, 9.81], "O12": [8.54, 3.82, 3.38], "O13": [9.56, 9.75, 0.67], "O14": [0.62, 6.13, 2.06], "O15": [2.11, 3.49, 10.1], "O16": [2.99, 0.72, 0.73], "O17": [9.32, 1.79, 11.4], "O18": [7.53, 3.39, 10.34], "O19": [2.1, 5.39, -0.1], "O20": [8.38, 8.29, 9.2], "O21": [4.98, 0.57, 4.84], "O22": [0.73, 9.84, 1.33], "O23": [10.17, 10.09, 9.67], "O24": [11.16, 5.97, 7.54], "O25": [3.62, 11.52, 2.97], "O26": [10.0, 3.88, 6.52], "O27": [7.49, 8.54, 4.92], "O28": [10.43, 8.42, 2.69], "O29": [8.2, 3.86, 0.78], "O30": [3.13, 5.92, 2.19], "O31": [2.86, -0.24, 10.22], "O32": [2.95, 11.1, 7.57], "O33": [11.42, 5.29, 10.76], "O34": [10.65, 7.32, 0.34], "O35": [8.27, 2.16, 5.46], "O36": [7.47, 8.48, 11.68], "O37": [3.11, 10.21, 0.08], "O38": [9.35, 5.94, 2.15], "O39": [6.85, 1.59, 12.06], "O40": [8.44, 2.44, 8.03], "O41": [0.8, 11.22, 8.96], "O42": [5.89, 10.27, 3.75], "O43": [2.76, 7.3, 4.4], "O44": [5.35, 11.64, 11.32], "O45": [9.19, 6.81, 5.99], "O46": [11.1, 11.71, 11.49], "O47": [2.26, 4.69, 4.49], "O48": [6.73, 4.58, 8.16], "O49": [2.59, 4.38, 7.09], "O50": [1.54, 11.88, 5.49], "O51": [7.61, 9.15, 2.22], "O52": [5.39, 0.44, 1.81], "O53": [3.8, 2.08, 2.99], "O54": [6.28, 2.6, 3.87], "O55": [11.81, 1.99, 10.95], "O56": [10.29, 11.2, 2.79], "O57": [11.46, 3.49, 8.66], "O58": [3.84, 10.42, 5.31], "O59": [6.74, 5.4, 2.25], "O60": [1.11, 9.35, 10.81], "O61": [11.14, 1.33, 4.03], "O62": [2.44, 7.03, 6.97], "O63": [10.72, 1.42, 1.46], "O64": [1.68, 9.3, 5.96], "O65": [4.7, 5.42, 4.09], "O66": [1.8, 1.4, 8.53], "O67": [9.22, 4.8, 8.84], "O68": [4.54, 5.96, 8.07], "O69": [8.6, 1.27, 3.06], "O70": [7.46, 11.13, 0.4], "O71": [6.77, 7.05, 7.12], "O72": [10.57, 1.37, 6.57], "Si73": [7.89, 2.45, 3.93], "Si74": [8.23, 4.77, 2.11], "Si75": [3.82, 0.72, 2.11], "Si76": [1.97, 6.35, 1.17], "Si77": [8.0, 2.65, 11.69], "Si78": [2.95, 5.78, 7.85], "Si79": [3.76, 11.54, 11.54], "Si80": [0.41, 1.15, 5.37], "Si81": [2.25, 11.88, 8.77], "Si82": [7.95, 3.77, 8.85], "Si83": [1.83, 7.72, 5.65], "Si84": [2.46, 10.69, 6.08], "Si85": [10.61, 7.2, 6.61], "Si86": [1.05, 2.46, 9.49], "Si87": [10.56, 6.99, 1.92], "Si88": [4.66, 11.19, 4.19], "Si89": [10.52, 4.55, 7.9], "Si90": [2.54, 3.59, 5.66], "Si91": [7.95, 9.63, 0.71], "Si92": [9.93, 8.66, 9.0], "Si93": [10.43, 6.55, 10.97], "Si94": [10.15, 0.79, 2.86], "Si95": [11.5, 10.68, 10.33], "Si96": [10.6, 9.87, 1.92], "Si97": [6.05, 6.09, 3.54], "Si98": [10.74, 1.23, 11.89], "Si99": [1.75, 9.32, 0.18], "Si100": [3.17, 5.84, 3.8], "Si101": [6.7, 8.92, 3.54], "Si102": [7.73, 7.46, 10.43], "Si103": [1.66, 4.98, 10.49], "Si104": [4.8, 2.09, 4.31], "Si105": [9.32, 2.41, 6.65], "Si106": [7.63, 7.13, 5.74], "Si107": [6.13, 6.09, 8.27], "Sc108": [6.12, 0.23, 0.39]}}, "gap_in_hse06_ev": 7.47, "gap_in_r2scan_ev": 6.37, "levels": [{"charges": "0/−1", "above_valence_edge_in_hse06_ev": 2.09, "below_conduction_edge_in_hse06_ev": 5.38, "above_valence_edge_in_r2scan_ev": 1.38, "notes_on_hse06": ["Here the spin changes on the atoms beside the Sc, and hardly on the Sc itself."]}], "vertical_levels": [{"from_charge": "0", "to_charge": "−1", "above_valence_edge_in_hse06_ev": 4.32, "below_conduction_edge_in_hse06_ev": 3.15}, {"from_charge": "−1", "to_charge": "0", "above_valence_edge_in_hse06_ev": 0.84, "below_conduction_edge_in_hse06_ev": 6.64}], "states_in_hse06": [{"charge": "0", "unpaired_electrons": 1, "carriers": "on or beside the defect", "lowest_of_the_charges_tried_at_fermi_levels": "below 2.09 eV", "formation_energy_in_r2scan_ev": 1.93, "bonds_of_the_added_Sc": "O at 1.88, O at 1.92, O at 2.01, O at 2.12, O at 2.45 Å", "atoms_with_most_spin": [{"atom": "O52", "spin": 0.58, "from_the_added_atom_angstrom": 2.0, "bonds": "Si at 1.66, Sc at 2.01 Å"}, {"atom": "O39", "spin": 0.36, "from_the_added_atom_angstrom": 2.1, "bonds": "Si at 1.61, Sc at 2.12 Å"}], "other_minima": [{"uncorrected_energy_over_this_in_hse06_ev": 0.25, "unpaired_electrons": 1}], "unpaired_electrons_tried_in_either_method": [1], "starts": {"HSE06": 3, "r²SCAN": 11}, "largest_force_ev_per_angstrom": 0.022, "relaxed_positions_of_atoms_that_moved_over_0.15_angstrom": {"O1": [6.42, 6.56, 9.87], "O2": [2.27, 5.68, 9.31], "O4": [10.19, 8.53, 7.5], "O7": [0.34, 7.44, 5.39], "O8": [8.85, 6.18, 10.95], "O15": [1.88, 3.29, 10.29], "O16": [3.17, 0.78, 0.56], "O17": [8.75, 1.42, 11.75], "O18": [7.93, 3.49, 10.37], "O20": [8.27, 8.24, 9.37], "O21": [5.14, 0.65, 4.73], "O25": [4.15, 11.55, 2.63], "O27": [7.47, 8.47, 5.11], "O28": [10.58, 8.43, 2.74], "O29": [8.37, 3.94, 0.86], "O31": [2.6, -0.16, 10.2], "O32": [2.95, 11.39, 7.45], "O36": [7.52, 8.15, 11.91], "O38": [9.43, 5.99, 2.31], "O39": [6.37, 2.28, 11.99], "O41": [0.78, 10.96, 8.8], "O42": [6.08, 10.27, 3.87], "O44": [5.26, 11.52, 10.91], "O46": [11.01, 11.75, 11.3], "O48": [6.63, 4.43, 8.29], "O50": [1.47, 11.86, 5.34], "O51": [7.76, 8.92, 2.42], "O52": [5.71, 0.89, 1.51], "O55": [11.1, 2.2, 10.87], "O57": [11.38, 3.67, 8.65], "O58": [3.83, 10.64, 5.09], "O63": [10.58, 1.35, 1.41], "O64": [1.91, 9.34, 6.06], "O66": [1.33, 1.36, 8.6], "O67": [9.13, 4.97, 8.57], "O70": [7.26, 10.77, 0.54], "O71": [6.89, 6.89, 7.26], "Si74": [8.32, 4.82, 2.23], "Si75": [4.09, 0.88, 1.87], "Si77": [7.87, 2.85, 11.83], "Si79": [3.74, 11.55, 11.37], "Si81": [2.08, 11.89, 8.71], "Si84": [2.52, 10.82, 5.99], "Si86": [0.7, 2.48, 9.55], "Si88": [4.86, 11.27, 4.06], "Si89": [10.49, 4.65, 7.76], "Si91": [7.95, 9.4, 0.88], "Si92": [9.8, 8.6, 9.06], "Si98": [10.38, 1.17, 11.88], "Si101": [6.77, 8.85, 3.69], "Si102": [7.71, 7.28, 10.56], "Sc108": [6.48, 0.28, -0.25]}}, {"charge": "−1", "unpaired_electrons": 0, "lowest_of_the_charges_tried_at_fermi_levels": "above 2.09 eV", "formation_energy_in_r2scan_ev": 3.32, "correction_included_in_hse06_ev": 0.35, "bonds_of_the_added_Sc": "O at 1.91, O at 1.92, O at 1.95, O at 2.00 Å", "unpaired_electrons_tried_in_either_method": [0], "starts": {"HSE06": 1, "r²SCAN": 7}, "largest_force_ev_per_angstrom": 0.031, "relaxed_positions_of_atoms_that_moved_over_0.15_angstrom": {"O7": [0.33, 7.38, 5.34], "O10": [2.1, 7.81, 0.47], "O15": [1.96, 3.36, 10.19], "O16": [2.81, 0.63, 0.84], "O17": [8.93, 1.62, 11.7], "O18": [7.81, 3.53, 10.33], "O23": [10.0, 10.03, 9.75], "O25": [3.5, 11.51, 3.13], "O29": [8.53, 4.11, 0.74], "O31": [2.31, -0.13, 10.42], "O32": [2.87, 11.16, 7.73], "O34": [10.53, 7.26, 0.39], "O36": [7.51, 8.26, 11.78], "O38": [9.4, 6.02, 2.41], "O39": [6.56, 2.37, 12.3], "O41": [0.56, 11.13, 8.87], "O44": [5.03, 11.82, 11.01], "O46": [10.96, 11.74, 11.44], "O52": [5.26, 0.29, 1.85], "O55": [11.33, 2.13, 10.87], "O57": [11.39, 3.64, 8.62], "O58": [3.94, 10.56, 5.51], "O66": [1.47, 1.38, 8.54], "O67": [9.15, 4.97, 8.59], "O70": [7.46, 10.94, 0.17], "Si77": [7.94, 2.92, 11.82], "Si79": [3.56, 11.6, 11.52], "Si81": [1.98, 11.89, 8.84], "Si86": [0.8, 2.49, 9.5], "Si89": [10.49, 4.64, 7.76], "Si95": [11.35, 10.67, 10.33], "Si98": [10.48, 1.22, 11.91], "Sc108": [6.15, 0.48, 0.16]}}], "notes_on_the_results": {"warnings": ["HSE06 often shares a hole between two O in silica, as at five of our six sites of Al there, where spin resonance finds it on one."]}}